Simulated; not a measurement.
{"series": "RuO(cymene)* → Ru(cymene)* + O* (cymene is p-cymene, C10H14) on Ru(10-15)", "what_changes": "the layer that covers the face", "about": "These values are gathered from the members' own records, and the series may have further members that aren't given here. A pair of members is compared in the methods that have both. The methods disagree on it if two put it in opposite orders, each by more than any stated margin, and it's otherwise too close to tell if one is within that margin. Signs are counted likewise. A percentage is null where the mean size is within the margin. Agreement between methods doesn't show that they're right.", "quantities": [{"quantity": "the top above the reactants, in eV", "methods_and_checks": ["Plane-wave PAW DFT. rev-vdW-DF2 made the structures and vibrations, from starts that learned potentials proposed, and r²SCAN+rVV10, optB88-vdW and RPBE are single points on those structures. optB88-vdW is close kin to rev-vdW-DF2, so their agreement shows little. RPBE has no dispersion, so it binds large fragments too weakly, to the slab and to each other. A star marks what is adsorbed. Energies are electronic, with no zero-point energy unless they say so. PET-MAD ran with D3 dispersion. A covered cell keeps its whole layer, and no barrier to getting through that is counted. Against 15 barriers of small molecules on Ru, Rh, Ir and NiAl, derived from measurements (three are those of functionals that match molecular beams, one of them RPBE), the mean absolute error was 0.41 eV (46% of the mean size) in rev-vdW-DF2, 0.50 (55%) in r²SCAN+rVV10, 0.35 (39%) in optB88-vdW and 0.16 (18%) in RPBE. On average rev-vdW-DF2 put the 7 from the gas 0.56 eV (77%) too low, the 5 splittings on the surface 0.29 eV (31%) too low and the 3 recombinations 0.28 eV (22%) too high. In rev-vdW-DF2, 29 differences between them of over 0.2 eV (0.87 on average) were 58% off, and 86% had the right sign. So rev-vdW-DF2 missed our pass mark (0.2 eV and 25%, with differences under 50% off and 85% right in sign). RPBE met it. Trends between faces are barely tested. No measured case had a halogen, a precursor or a large ligand, or was on Mo or a silicide. That check is of clean faces. Among spectators only two values were checked, water's binding among O on Ru and CO's barrier to burning among O on Rh (with 0.44 of a layer, against the measured 0.5), and the mean absolute error was 0.18 eV (20% of the mean size) in rev-vdW-DF2, 0.33 (37%) in r²SCAN+rVV10, 0.18 (21%) in optB88-vdW and 0.27 (30%) in RPBE. These are too few for a pass."], "members": [{"member": "none", "r²SCAN+rVV10": 0.54, "optB88-vdW": 0.43, "RPBE": 0.45}, {"member": "O*, 15 in the cell, or 8.9 a nm²", "note": "Its own record lists doubts. ", "rev-vdW-DF2": 0.22, "r²SCAN+rVV10": 0.47, "optB88-vdW": 0.19, "RPBE": -0.13}]}]}